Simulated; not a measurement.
{"formula": "SrRhGe3", "space_group": "I4mm", "property": "phonon spectrum", "method": {"name": "harmonic phonons by finite displacements in r²SCAN", "program": "The DFT code for the forces and phonopy 4.13 for the interpolation, with our own scripts for the force constants and sums", "known_error": "In our tests on crystals that r²SCAN makes metals without moments, the entropy at 298 K was typically 2% from the measured one and at worst 13% too low (13 crystals), the highest optical frequency at Γ, without any longitudinal shift, typically 4% and at worst 14% (14), and the zone's boundary wasn't tested."}, "notes": ["The force constants are from frozen waves at 10 distinct wavevectors, on a superlattice that is at least 12 Å across.", "The electrons are smeared by 0.15 eV, which weakens any anomaly that comes from the Fermi surface.", "The sums over the modes are given whether or not the crystal survives to each temperature, and leave out anharmonicity, thermal expansion and the electrons' part.", "The k-points can move a metal's low modes far: in our tests a denser mesh raised one by half in one metal, and made a large imaginary one real in another.", "An instability that the Fermi surface causes between the calculated wavevectors could be missed, as could a weak one to a uniform strain.", "The Debye temperature is that of a Debye spectrum with the same mean frequency, and can lie far from the usual one, which rests on the sound waves.", "The dispersion's lines are in the reciprocal axes of the conventional cell, and run from Γ up to the wave that doubles the primitive cell. A point with * is interpolated, which is least sure for the lowest branches, and can make a real mode imaginary.", "Wavevectors q are in the reciprocal axes of the conventional cell."], "structure": {"cell": {"a": 4.454, "c": 10.135}, "sites": [["Sr", "2a", 0, 0, 0], ["Rh", "2a", 0, 0, 0.351], ["Ge", "2a", 0, 0, 0.5904], ["Ge", "4b", 0, 0.5, 0.2468]], "relaxed_in": "r²SCAN", "starting_structure": "a calculated one from the Open Quantum Materials Database"}, "values": {"has_imaginary_modes": false, "highest_frequency_cm-1": 245, "optical_frequencies_at_gamma_cm-1": [106, 106, 117, 117, 129, 148, 150, 150, 203, 226, 236, 236], "frequencies_at_zone_boundary_cm-1": {"q = (0, 0, 1)": [67, 67, 79, 79, 109, 109, 121, 136, 151, 157, 158, 158, 236, 236, 240], "q = (1/2, 0, 1/2)": [78, 82, 89, 96, 107, 116, 132, 133, 141, 143, 170, 193, 211, 234, 236], "q = (1/2, 1/2, 0)": [82, 87, 90, 93, 107, 119, 124, 149, 161, 172, 180, 182, 183, 211, 241]}, "dispersion_cm-1": {"(ζ, 0, 0)": {"ζ = 0": [0, 0, 0, 106, 106, 117, 117, 129, 148, 150, 150, 203, 226, 236, 236], "ζ = 1/4*": [45, 46, 75, 104, 106, 117, 119, 139, 139, 142, 162, 199, 222, 233, 236], "ζ = 1/2": [79, 79, 94, 95, 103, 113, 129, 133, 140, 148, 169, 194, 209, 235, 236], "ζ = 3/4*": [73, 76, 89, 90, 101, 112, 126, 138, 144, 149, 158, 173, 222, 236, 242], "ζ = 1": [67, 67, 79, 79, 109, 109, 121, 136, 151, 157, 158, 158, 236, 236, 240]}, "(ζ, ζ, 0)": {"ζ = 0": [0, 0, 0, 106, 106, 117, 117, 129, 148, 150, 150, 203, 226, 236, 236], "ζ = 1/8*": [29, 32, 57, 108, 110, 116, 117, 133, 138, 145, 160, 201, 225, 232, 237], "ζ = 1/4": [51, 65, 96, 108, 108, 115, 115, 136, 139, 151, 167, 195, 220, 222, 239], "ζ = 3/8*": [71, 88, 98, 100, 102, 109, 133, 140, 158, 158, 172, 188, 202, 215, 240], "ζ = 1/2": [82, 87, 90, 93, 107, 119, 124, 149, 161, 172, 180, 182, 183, 211, 241]}, "(0, 0, ζ)": {"ζ = 0": [0, 0, 0, 106, 106, 117, 117, 129, 148, 150, 150, 203, 226, 236, 236], "ζ = 1/4*": [20, 20, 39, 105, 105, 115, 115, 128, 148, 152, 152, 199, 229, 236, 236], "ζ = 1/2": [39, 39, 76, 99, 99, 112, 112, 127, 149, 155, 155, 189, 235, 235, 235], "ζ = 3/4*": [56, 56, 89, 89, 107, 110, 110, 129, 151, 158, 158, 172, 236, 236, 239], "ζ = 1": [67, 67, 79, 79, 109, 109, 121, 136, 151, 157, 158, 158, 236, 236, 240]}}, "density_of_states": {"bin_width_cm-1": 20, "percent_of_modes": [0, 1, 2, 8, 12, 19, 11, 14, 8, 6, 6, 10, 4]}, "mean_frequency_cm-1": 142, "mean_frequency_by_element_cm-1": {"Sr": 117, "Rh": 162, "Ge": 145}, "debye_temperature_of_the_mean_frequency_K": 273, "widest_gap_cm-1": 0, "zero_point_energy_meV_per_atom": 26.5, "vibrational_free_energy_meV_per_atom": {"50 K": 26, "100 K": 21, "200 K": 0, "298 K": -33, "600 K": -178, "1000 K": -429}, "vibrational_entropy_J_per_K_mol_atoms": {"50 K": 4.0, "100 K": 13.2, "200 K": 27.5, "298 K": 36.8, "600 K": 53.8, "1000 K": 66.5}, "isochoric_heat_capacity_J_per_K_mol_atoms": {"50 K": 8.7, "100 K": 17.6, "200 K": 22.7, "298 K": 23.9, "600 K": 24.7, "1000 K": 24.8}, "isochoric_specific_heat_at_298_K_J_per_g_K": 0.292, "mean_on_site_force_constant_N_per_m": {"Sr": 75, "Rh": 181, "Ge": 102}, "rms_displacement_along_one_axis_at_298_K_Å": {"Sr": 0.092, "Rh": 0.076, "Ge": 0.093}, "rms_displacement_along_one_axis_at_0_K_Å": {"Sr": 0.042, "Rh": 0.035, "Ge": 0.044}, "rms_displacement_by_axis_at_298_K_Å": {"Sr": {"c": 0.09, "perpendicular to c": 0.093}, "Rh": {"c": 0.074, "perpendicular to c": 0.077}, "Ge": {"c": 0.086, "perpendicular to c": 0.096}}}, "ground_state": {"method": "r²SCAN", "program": "dft", "energy_above_hull_meV_per_atom": 0, "magnetic_order": "none"}, "notes_on_the_results": {"notes": ["The zone's boundary is listed only where a wave doubles the cell. The softest mode there has 61% of its kinetic energy on Ge and 33% on Rh, and moves the atoms mostly perpendicular to c. Ge moves furthest.", "The spectrum has no gap wider than 6 cm⁻¹."]}, "run_times": {"this_property": ["r²SCAN single point (5 atoms, 1,024 k-points): 15 s on 4 vCPUs (AMD EPYC).", "r²SCAN single point, 58 runs: from 14 s (5 atoms, 1,024 k-points) to 1.7 min (20 atoms, 256 k-points) on 16 vCPUs, summing to 50 min.", "phonopy, phonon spectrum and thermal properties from given force constants (5 atoms): 2 s on 4 vCPUs (AMD EPYC).", "phonopy, phonon density of states from given force constants (5 atoms): 2 s on 4 vCPUs (AMD EPYC).", "phonopy, phonon dispersion from given force constants (5 atoms): 2 s on 4 vCPUs (AMD EPYC).", "Together these used 13 vCPU-hours."]}}